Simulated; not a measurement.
{"formula": "CsCe2Cl6", "space_group": "P-31m", "property": "magnetic ordering temperature, exchange couplings and magnons", "method": {"name": "r²SCAN+U (U = 1 eV on Ce) fit to collinear orders' energies, with a classical Monte Carlo", "program": "The DFT code and UppASD 6.0.2", "known_error": "Our tests had too few crystals with such spins to give its error."}, "notes": ["These values belong to the calculated collinear order, which may well not be the real one, and another order would have others.", "The couplings are from the energies of collinear orders, with the relaxed crystal held. 12 runs were made, in cells of up to 18 atoms. The k-meshes have 30 to 64 points. The order's distortion, which is averaged out of the structure, is left out of these runs too. It lowers the calculated order, so the model can understate that order's stability and its ordering temperature.", "The Curie–Weiss temperature is much rougher than an ordering temperature, and can have the wrong sign where couplings compete.", "With the same couplings, quantum spins S would have mean-field and Curie–Weiss temperatures (S + 1)/S times as large as these classical ones.", "With a U the couplings and magnons may still be too strong. Classical spins order too low, which can hide that in the temperature.", "The remaining notes are on the crystal's structure and ground state.", "In our tests on UO₂, CeO₂ and CeF₃, the gap in r²SCAN+U was about 1 to 3 eV too narrow (against the measured gaps in Chen and Kaltsoyannis, J. Phys. Chem. C 126, 11426, 2022; Lukens et al., Chemical Science, 2023; and Itoh et al., Journal of Luminescence, 2009).", "r²SCAN+U can choose the wrong magnetic order, or give one to a crystal that really has none."], "caution": "Some of these results are doubtful; see the notes after them.", "values": {"curie_temperature_K": null}, "structure": {"cell": {"a": 7.549, "c": 7.362}, "sites": [["Cs", "1a", 0, 0, 0], ["Ce", "2d", "1/3", "2/3", 0.5], ["Cl", "6k", 0.3745, 0, 0.2846]], "relaxed_in": "r²SCAN+U (U = 1 eV on Ce)", "starting_structure": "a calculated one from the Alexandria database"}, "ground_state": {"method": "r²SCAN+U", "program": "dft", "energy_above_hull_meV_per_atom": 47, "magnetic_order": "ferromagnetic", "kind_of_order_is_decided_in_this_method": false}, "notes_on_the_results": {"notes": ["Because of the f moments of Ce, none of the figures below is given as a value.", "They are fitted to E = −Σ J e·e over pairs of unit vectors, so a positive J favours parallel spins. There are 5 couplings, out to 8.7 Å, which take in those of longer bonds. Of the couplings, 2 are too small to tell from none, and taken as none. The fit misses the energies by 1.8 meV per spin, where those energies span 46 meV per spin. So large a misfit could hide weak couplings that matter, so the results are rough. The spins are Ce 1.5 μB, by the orders' net moments. Spin–orbit coupling is left out, and the functional describes the f moments of Ce badly, so what follows may be far from the truth.", "The chief couplings in meV, each with the first atom's number of such neighbours: Ce–Ce +11.8 (3 at 4.36 Å), −4.8 (6 at 7.55 Å), +3.0 (3 at 8.72 Å).", "All of one atom's couplings add up to: Ce +15.8 meV.", "Cooled in UppASD, the model ends in a spiral or canted state, 1.7 meV per spin below this order. That gain is 17.5% of the cooled state's energy. In that state the Ce–Ce pairs at 4.36 Å that are parallel in this order have a mean cosine of +0.54, and the Ce–Ce pairs at 7.55 Å that are parallel in this order have a mean cosine of −0.06. The gain is under twice what the fit misses its own energies by, so it doesn't show which state is really lower.", "In a classical Monte Carlo (UppASD) the cooled state orders at 6.3 K, against 74 K in mean field. That state isn't the collinear order that was calculated. In one direction its order has next to no stiffness, since its layers or chains are hardly coupled or since couplings cancel, and a lone layer or chain of such spins never quite orders. So the Monte Carlo's figure is only an estimate: the temperature at which the order spreads across the finite sample that was simulated, or across one of its layers. Whether and where the real crystal orders would depend on its anisotropy and on quantum fluctuations, which are left out. The Curie–Weiss temperature is +61 K for these classical spins.", "The remaining notes are on the crystal's structure and ground state.", "The crystal lies 47 meV per atom above another structure of this formula, one built by analogy with a form of KCe₂Cl₆, in space group C2/c.", "The lowest calculated mixture of competing phases rests on the fitted energy of Ce, with which that metal's compounds are usually off by 0.1 eV for each of its atoms, and seldom by over 0.3. Alloys and other metal-rich compounds of Ce are left out in r²SCAN+U, and one of them might lower the mixture.", "The magnetic order is undecided, since an order that lay near or below parallel spins in rougher runs has no final run on this structure.", "A distortion to a lower symmetry strains the crystal by up to 0.4% and shifts atoms by up to 0.05 Å, which is averaged out in the structure that is given."]}, "run_times": {"this_property": ["r²SCAN+U single point, 5 runs (spin-polarised): from 3.1 min to 6.3 min (both of those: 9 atoms, 4×4×4 k-mesh) on 4 vCPUs (Intel Xeon), summing to 23 min.", "r²SCAN+U single point, 7 runs (18 atoms, spin-polarised): from 60 s to 22 min (both of those: 36 k-points) on 16 vCPUs (Intel Xeon), summing to 34 min.", "r²SCAN+U single point, with its SCF unconverged (18 atoms, 36 k-points, spin-polarised): 5.3 min on 16 vCPUs (Intel Xeon).", "UppASD, classical Heisenberg Monte Carlo temperature scan with the model's ground state (8 spins and 48 couplings per cell, supercells of some thousands of spins): 2.7 min on 16 vCPUs (AMD EPYC).", "Together these used 13 vCPU-hours."]}}